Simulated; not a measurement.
{"formula": "Y2Pd4ZnGe3", "space_group": "P-4m2", "property": "relaxed structure and formation energy", "method": {"name": "r²SCAN", "program": "dft", "known_error": "On alloys and other crystals with few anions or none in our tests, it missed measured formation enthalpies by 0.05 eV per atom and volumes by 1.5% on average. Its competing phases and elements may have used any of our builds. Put on one zero, their energies agreed within 0.13 meV per atom in nine of ten, but about one magnetic run in fifty ended in another state."}, "notes": ["A learned potential took the relaxation's first steps, and DFT finished it. No distortion of lower symmetry was looked for, except any that an order of spins or orbitals brings, so the crystal may be unstable against one.", "The hull is built from a list of measured and predicted phases of these elements, in the same method. Most of those were relaxed by a learned potential and then loosely by DFT, which in a few left the potential's cell as it was.", "In our tests the cohesive energies of 22 transition metals missed by 0.4 eV per atom on average, and a compound carries its elements' errors in proportion.", "The states at the Fermi level are averaged over about 0.1 eV.", "A label such as Pd1 counts that element's sites, in the structure's order.", "Our list of phases has no other structure of this formula, so none was compared."], "structure": {"cell": {"a": 4.195, "c": 10.315}, "sites": [["Y", "2g", 0, 0.5, 0.2506], ["Pd", "1a", 0, 0, 0], ["Pd", "1b", 0.5, 0.5, 0], ["Pd", "2g", 0, 0.5, 0.6328], ["Zn", "1c", 0.5, 0.5, 0.5], ["Ge", "1d", 0, 0, 0.5], ["Ge", "2g", 0, 0.5, 0.8656]], "relaxed_in": "r²SCAN", "before_relaxation": {"source": "a calculated one from the Alexandria database", "space_group": "P-4m2", "cell": {"a": 4.234, "c": 10.364}, "sites": [["Y", "2g", 0, 0.5, 0.251], ["Pd", "1a", 0, 0, 0], ["Pd", "1b", 0.5, 0.5, 0], ["Pd", "2g", 0, 0.5, 0.6336], ["Zn", "1c", 0.5, 0.5, 0.5], ["Ge", "1d", 0, 0, 0.5], ["Ge", "2g", 0, 0.5, 0.8665]]}}, "values": {"formation_energy_eV_per_atom": -0.805, "energy_above_hull_meV_per_atom": 50, "cohesive_energy_eV_per_atom": 4.58, "band_gap_eV": 0.0, "states_at_fermi_level_per_eV_per_atom": 0.46, "unenhanced_sommerfeld_coefficient_mJ_per_K2_per_mol_of_atoms": 1.08, "density_g_per_cm3": 8.11, "volume_Å3_per_atom": 18.15, "magnetic_order": "none", "dimensions_of_bonding": 3, "is_polar": false, "nearest_neighbours_Å": {"Pd–Ge": 2.4, "Pd–Zn": 2.51, "Y–Ge": 3.2}, "neighbours": {"Y": "6 Ge (4 at 3.20 and 2 at 3.32 Å), 8 Pd (4 at 3.20 and 4 at 3.33 Å) and 2 Zn at 3.32 Å [1 more Ge at 3.97 Å]", "Pd1 and Pd2": "4 Ge at 2.51 Å, 4 Pd at 2.97 Å and 4 Y at 3.33 Å", "Pd3": "3 Ge (1 at 2.40 and 2 at 2.51 Å), 2 Zn at 2.51 Å and 4 Y at 3.20 Å", "Zn": "4 Pd at 2.51 Å, 4 Ge at 2.97 Å and 4 Y at 3.32 Å [distorted cuboctahedron]", "Ge1": "4 Pd at 2.51 Å, 4 Zn at 2.97 Å and 4 Y at 3.32 Å [distorted cuboctahedron]", "Ge2": "5 Pd (1 at 2.40 and 4 at 2.51 Å) and 4 Y at 3.20 Å"}, "lowest_mixture_of_other_formulas": [{"formula": "Y3Pd4Ge4", "space_group": "Immm", "share_of_atoms": 0.55, "formation_energy_eV_per_atom": -0.957, "structure_is_by_analogy": true}, {"formula": "YPd2Ge2", "space_group": "I4/mmm", "share_of_atoms": 0.25, "formation_energy_eV_per_atom": -0.837, "structure_is_by_analogy": true}, {"formula": "PdZn", "space_group": "P4/mmm", "share_of_atoms": 0.2, "formation_energy_eV_per_atom": -0.596, "structure_is_from": "the Materials Project"}], "energy_above_that_mixture_meV_per_atom": 50}, "notes_on_the_results": {"notes": ["The formation energy is relative to hcp Y (ferromagnetic in r²SCAN, unlike the real metal; the moments lower that metal by about 40 meV per Y atom), fcc Pd (ferromagnetic in r²SCAN, unlike the real metal; the moments lower that metal by about 10 meV per Pd atom), hcp Zn and diamond Ge.", "No lower state came from starting with parallel or opposed spins."]}, "run_times": {"relaxation_and_ground_state": ["The learned potential PET-MAD, first guess at the structure, which DFT may not use (10 atoms): 15 s on 4 vCPUs (AMD EPYC).", "r²SCAN single point, 9 runs (10 atoms): from 9 s (196 k-points, light settings) to 22 s (486 k-points) on 4 vCPUs (AMD EPYC), summing to 2.5 min.", "r²SCAN single point, 3 runs (20 atoms, spin-polarised, light settings): from 22 s (98 k-points) to 40 s (128 k-points) on 16 vCPUs (AMD EPYC), summing to 86 s.", "r²SCAN relaxation (10 atoms, 200 k-points, 5 steps): 25 s on 4 vCPUs (AMD EPYC).", "r²SCAN relaxation (10 atoms, 486 k-points, 5 steps): 17 s on 16 vCPUs (AMD EPYC).", "r²SCAN single point with band energies (10 atoms, 256 k-points, bands at 126 k-points): 12 s on 16 vCPUs (AMD EPYC).", "Together these used 43 vCPU-minutes."]}}